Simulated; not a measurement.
{"formula": "Gd2Ag", "space_group": "I4/mmm", "property": "Mössbauer parameters", "of": {"nucleus": "155Gd"}, "method": {"name": "r²SCAN", "program": "dft", "known_error": "In our tests its isomer shifts missed 17 measured ones by 0.02 mm/s on average, of a range of 0.7."}, "notes": ["The parameters are for atoms at rest. Velocities are for the γ ray of 86.5 keV. The coupling is eQVzz, for the ground level's tabulated quadrupole moment Q of +1270 mb (Stone, IAEA, INDC(NDS)-0833, 2021).", "The isomer shift is against a source in SmPd₃, from the density at the nucleus by a straight line that is fitted to the measured shifts of 17 sites. Thirteen of those sites are in closely related silicides, and none is in an oxide. In our tests on three metals, Vzz was 0.4 to 1.6 times the measured one.", "Spin–orbit coupling is left out, which can move the gradients at and beside Gd. In our tests it moved some heavy elements' by next to nothing, and Bi's in Bi₂Se₃ by over half.", "The gradients are those of the magnetic state, whose order, uneven filling of the orbitals or slight distortion can give a site a gradient or an asymmetry that the structure's symmetry forbids.", "The remaining notes are on the crystal's structure and ground state.", "r²SCAN can choose the wrong magnetic order in a metal."], "structure": {"cell": {"a": 3.657, "c": 12.252}, "sites": [["Gd", "4e", 0, 0, 0.3515], ["Ag", "2a", 0, 0, 0]], "relaxed_in": "r²SCAN", "starting_structure": "a calculated one from the Alexandria database"}, "values": {"sites": {"Gd": {"isomer_shift_mm_per_s": 0.17, "quadrupole_coupling_mm_per_s": 0.47, "Vzz_1e21_V_per_m2": 1.07, "asymmetry": 0, "Vzz_axis": "along c"}}}, "ground_state": {"method": "r²SCAN", "program": "dft", "energy_above_hull_meV_per_atom": 0, "magnetic_order": "ferromagnetic"}, "notes_on_the_results": {"notes": ["No hyperfine field is given, since in our tests at Eu and Gd its contact part was 3 to 8 times the whole measured field."]}, "run_times": {"this_property": ["r²SCAN single point with electric field gradients, 2 runs (3 atoms, spin-polarised): 60 s (6,561 k-points) and 79 s (12,500 k-points) on 16 vCPUs (Intel Xeon)."]}}